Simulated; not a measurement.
{"material": "amorphous La₅₆Hf₄₄ oxide", "family": "amorphous high-κ oxides", "design": {"base": "Hf", "second": "La", "second_percent": 56, "third": null, "third_percent": 0, "fourth": null, "fourth_percent": 0, "nitrogen": 0}, "nominal_atomic_percent": {"Hf": 16.18, "La": 20.59, "O": 63.24}, "method": "The learned potential PET-MAD-S 1.6 cooled 6 melts of about 99 atoms (starting temperature 4300 to 4500 K) at 95 to 300 K/ps, with its pressure corrected to DFT's, to 45% of their starting temperature, and then to 300 K in a few ps. r²SCAN+rVV10 then relaxed each glass's atoms and volume at 0 K. Springs kept the hot anions from pairing. So fast a quench leaves more disorder than a real glass has, and the composition may really crystallise or unmix. VASP then calculated the cells in r²SCAN+rVV10 at one k-point, without spin. A cell counts as relaxed if no force is over 0.15 eV/Å. A learned potential proposes how the ions follow a strain or a field, and directions in which it slides are pinned. That can leave one cell's modulus a fifth too high. The moduli are Voigt's averages, an upper bound. Neighbours are counted within 1.32 times the cation's usual distance to its three nearest anions, and their means are over the cations. The mean bond length averages each kind of bond's median. The formation energy is from the elements' crystals and molecules, whose runs had their own cutoff and k-meshes, with no correction. The electrons' responses are plain r²SCAN's. The spectrum is of independent electrons on a finer mesh, with the empty bands raised by HSE06's shift. Tauc's line is fitted where α is 30,000 to 200,000 per cm, and no gap is given where it ends well below the cells' lowest transitions. The index is at 633 nm, from ε∞ in a finite field, with that spectrum's dispersion.", "check_against_measurements": {"summary": "Against measurements on dense films and bulk glasses of oxides and oxynitrides, this method's mean error, and its root-mean-square error in a change, were: density 1% low and 5% (45 cases); Young's modulus 18% low and 21% (29 cases); index 1% high and 3% (34 cases); dielectric constant κ 3% low and 37% (76 cases); Tauc gap 13% low and 23% (31 cases, and 1 with no value). Over amorphous materials of all sorts, they were 1% high and 2% for 50 bond lengths, and 1% high and 13% for 53 coordination numbers. No formation energy or thermal conductivity was compared.", "properties": {"density": {"bar": "met", "least_change_taken_as_resolved": "12%"}, "Young's modulus": {"bar": "missed, with an error in a change of 21% (23% among films), against a bar of 11% and 64% for predicting no change", "least_change_taken_as_resolved": "26%"}, "refractive index": {"bar": "missed, with an error in a change of 4.1% among films, against a bar of 3.5% and 19% for predicting no change", "least_change_taken_as_resolved": "7%"}, "dielectric constant κ": {"bar": "missed, with an error in a change of 37% (45% among films), against a bar of 15% and 90% for predicting no change", "least_change_taken_as_resolved": "57%"}, "Tauc gap": {"bar": "missed, with an error in a change of 23%, against a bar of 9% and 39% for predicting no change", "least_change_taken_as_resolved": "26%"}, "mean bond length": {"bar": "missed, with an error in a change of 2.7% among films, against a bar of 2% and 22% for predicting no change", "least_change_taken_as_resolved": "4%"}, "mean coordination number": {"bar": "missed, with an error in a change of 13% (15% among films), against a bar of 10% and 69% for predicting no change", "least_change_taken_as_resolved": "17%"}}}, "known_limit": "In the comparison with measurements, five of nine films with much La or Zr had a calculated κ of 1.6 to 1.8 times the measured one, though two of LaLuO₃ had a third too little. So a rise in κ that comes from adding either may not be real.", "density_g_per_cm3": {"mean": 7.498, "standard_error": 0.078, "cells": 6}, "youngs_modulus_gpa": {"mean": 101.034, "standard_error": 3.207, "cells": 6}, "refractive_index": {"mean": 2.056, "standard_error": 0.012, "cells": 4}, "static_dielectric_constant": {"mean": 22.233, "standard_error": 0.875, "cells": 4}, "tauc_gap_ev": {"mean": 5.399, "standard_error": 0.03, "cells": 4}, "mean_coordination": {"mean": 6.528, "standard_error": 0.085, "cells": 6}, "mean_bond_length_angstrom": {"mean": 2.333, "standard_error": 0.004, "cells": 6}, "formation_energy_ev_per_atom": {"mean": -3.761, "standard_error": 0.004, "cells": 6}, "reuss_lower_bound_on_youngs_modulus_gpa": 94.585, "neighbours": {"Hf": {"O": {"number": 5.885, "median_distance_angstrom": 2.087}}, "La": {"O": {"number": 7.033, "median_distance_angstrom": 2.495}}, "O": {"Hf": {"number": 1.507, "median_distance_angstrom": 2.087}, "La": {"number": 2.288, "median_distance_angstrom": 2.495}}}, "spectrum": {"note": "Near and below the gap it includes the defect states that so fast a quench leaves.", "photon_energy_ev": [4.4, 4.9, 5.4, 5.9, 6.4, 6.9, 7.4, 7.9, 8.4], "epsilon_2": [0.0, 0.003, 0.042, 0.396, 1.464, 3.322, 4.617, 4.794, 4.87]}, "notes_on_the_results": {"remarks": ["1 of the 6 melts showed Bragg peaks at first, and ended amorphous only when cooled again, faster.", "HSE06's highest filled and lowest empty levels at Γ, which may be a defect's, lie 5.18, 4.86, 5.23, 4.90 eV apart in the cells. It puts the six levels on each side of the gap 1.12 eV further apart, on average, than r²SCAN does.", "Tauc's line is fitted to the cells' mean r²SCAN spectrum of independent electrons, raised by that much, where α is 30,000 to 200,000 cm⁻¹. α first reaches 10,000 cm⁻¹ at 5.55 eV and 100,000 cm⁻¹ at 6.20 eV.", "The cells' own indices are 2.039, 2.084, 2.067, 2.035, and those cells' mean density is 7.437 g/cm³."]}, "run_times": ["melt and quench on the learned potential PET-MAD-S 1.6 (with VASP's single points, to correct its pressure), 5 runs (98 to 103 atoms): 4,587 to 21,232 s each on 4 vCPUs (AMD EPYC, Intel Xeon).", "r²SCAN+rVV10 relaxation in VASP, 6 runs (98 to 103 atoms): 554 to 2,080 s each on 16 vCPUs (AMD EPYC, Intel Xeon).", "r²SCAN response to a field in VASP, 4 runs (98 to 103 atoms): 2,060 to 3,703 s each on 16 vCPUs (AMD EPYC, Intel Xeon).", "r²SCAN response to a field in VASP (again, by damped steps, as the Born charges had missed their sum rule), 2 runs (98 atoms): 1,827 to 5,040 s each on 16 vCPUs (AMD EPYC, Intel Xeon).", "r²SCAN+rVV10 force constants in VASP, 4 runs (98 to 103 atoms): 771 to 2,545 s each on 16 vCPUs (AMD EPYC, Intel Xeon).", "r²SCAN+rVV10 elastic constants in VASP, 6 runs (98 to 103 atoms): 1,272 to 6,856 s each on 16 vCPUs (AMD EPYC, Intel Xeon).", "HSE06 levels in VASP, 4 runs (98 to 103 atoms): 362 to 564 s each on 16 vCPUs (AMD EPYC, Intel Xeon).", "r²SCAN optical spectrum in VASP, 4 runs (98 to 103 atoms): 865 to 2,840 s each on 16 vCPUs (AMD EPYC, Intel Xeon).", "melt and quench on the learned potential PET-MAD-S 1.6 (98 atoms): 5,265 s on 4 vCPUs (AMD EPYC)."]}